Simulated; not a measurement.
{"molecule": "TiCp2Me", "what": "How bis(cyclopentadienyl)(methyl)titanium ionises, takes up an electron and breaks into ions, in the gas", "formula": "C11H13Ti", "ligands": {"Cp": "cyclopentadienyl", "Me": "methyl"}, "about": "Each species is calculated as one molecule in vacuum, in its lowest form found. Molecules are chosen to fill series, and some have never been made.", "series": ["The ions of MCp2Me, in the gas", "The ions of TiMeX2, in the gas", "The ions of TiCpₙMe, in the gas", "The ions of TiCp₃₋ₙMeₙ, in the gas", "The ions of TiCp2Meₙ, in the gas", "Ions by the loss of Cp from MCp2Me, in the gas", "Ions by the loss of X from TiMeX2, in the gas", "Ions by the loss of Cp from TiCp2Meₙ, in the gas", "Ions by the loss of Me from MCp2Me, in the gas", "Ions by the loss of Me from TiMeX2, in the gas", "Ions by the loss of Me from TiCpₙMe, in the gas", "Ions by the loss of Me from TiCp₃₋ₙMeₙ, in the gas"], "method": {"program": "PySCF 2.15.1, with density fitting. Our own code converges most of its orbitals, by direct minimisation, moves the atoms, and does some of its sums in a faster order.", "structures": "Relaxed in ωB97X-D3(BJ) and def2-TZVP (def2-SVP on C and H past 12 atoms), with core potentials beyond Kr, and with diffuse s and p functions for an anion. Differences of its forces gave the harmonic vibrations. Hirshfeld's charges and spins rest on spherical, spin-restricted Hartree–Fock atoms in their ground configurations, with fractional fillings.", "search": "A neutral's shapes, conformers and spins were searched with the learned potential OrbMol-v2, and then with DFT. Each ion was relaxed in its likely spins, first in def2-SVP, from the neutral's structure, from forms that the potential proposed and, with up to 8 atoms, from stretched and bent ones. It's the lowest form that any start reached, even if its bonds changed. Other isomers weren't searched for, and may lie lower.", "energies": "Differences of single points on those structures, with all electrons and scalar relativity (X2C), in x2c-TZVPPall with diffuse s, p and d functions (on H, x2c-TZVPall with a diffuse s). Each electronic state is the lowest found in ωB97X-D3(BJ), and the other methods start from it. Open shells are unrestricted, and so is a singlet where that was found to lower it. The main method is ωB97M-V, whose VV10 term is added after convergence, and B2GP-PLYP is a double hybrid. Each species has the spin that is lowest in ωB97M-V, unless all three other functionals put another lower. PBE0, and r²SCAN more so, tend to spread a hole or an extra electron too widely, which makes such ions too stable. An anion counts only if it holds its electron, in ωB97M-V and at its own structure, since the energy of one that doesn't depends on the basis.", "shared_terms": "Every method's value includes the same spin–orbit shift, from two-component X2C with Boettger's screening, in a split-valence basis, with 30% exact and 70% non-collinear Slater exchange, whose spin part is scaled where a transition metal's spin would otherwise change. In tests that scaling itself lowered a state by up to 0.14 eV (2% of an ionisation energy), and which states had it isn't recorded. The shift can also miss much of a degenerate level's lowering, which matters most in small radicals of heavy metals. Adiabatic values and thresholds are for 0 K, with the same unscaled zero-point energies. Vertical ones have none. An affinity is positive where the anion lies below the neutral.", "neutrals_whose_search_was_refined_in_PBE0-D3(BJ)_in_dft": ["TiCp2Me", "Cp", "TiCp2", "CH3"]}, "checks_against_measurements": ["On 24 measured vertical ionisation energies of transition metals' compounds (d⁰ and d¹⁰ halides and oxides, metallocenes and two carbonyls), ωB97M-V is off by a mean of 0.22 eV (2.3%), which passes the limit of 5% that was set beforehand, as do its trends. It had no case like this one, so this counts as unchecked.", "On 23 measured adiabatic ionisation energies of transition metals' compounds (small oxides, carbonyls, Cp compounds and three monofluorides), ωB97M-V is off by a mean of 0.22 eV (2.9%), which passes the limit of 5% that was set beforehand, as do its trends. It had no case like this one, so this counts as unchecked.", "On 36 measured adiabatic electron affinities of transition metals' compounds (mostly oxides and carbonyls, with only two halides), ωB97M-V is off by a mean of 0.20 eV (9.8%), which passes the limit of 12% that was set beforehand, as do its trends. It had no case like this one, so this counts as unchecked.", "On 14 measured vertical detachment energies (two thirds of them of metal halides' closed-shell anions), ωB97M-V is off by a mean of 0.13 eV (2.7%), but that is too few to judge. It gave no value for 1 more. Its mean signed error is -2.0%, and its largest is 0.22 eV. Its differences between related molecules are 17% off, and 5 of the 5 that are clearly not zero have the right sign. The other methods' mean errors are PBE0-D3(BJ) 11.1% on 14, r²SCAN-D4 15.0% on 14, B2GP-PLYP-D3(BJ) 5.4% on 14, CCSD(T) 1.2% on 14.", "On 16 measured thresholds of dissociative ionisation (of halomethanes, three hydrides and three carbonyls), ωB97M-V is off by a mean of 0.25 eV (2.1%), which passes the limit of 3% that was set beforehand, as do its trends. It had no case like this one, so this counts as unchecked.", "Vertical affinities and the other thresholds have no check of their own."], "check_of_the_search": "120 of these molecules, of up to 25 atoms, were drawn at random and calculated again from other starts, with twice the search. Of 63 main-group ones, 59 kept their ionisation energies and adiabatic affinity within 0.05 eV (about 0.5% of an ionisation energy), and in 1 a value changed by over 0.2 eV or only one search found the ion. Of 57 with a transition metal, 54 kept their ionisation energies and adiabatic affinity within 0.05 eV (about 0.5% of an ionisation energy), and in none a value changed by over 0.2 eV or only one search found the ion.", "check_in_a_second_code": "Psi4 1.11 repeated ωB97M-V's single points for 56 small molecules drawn at random, from its own first guess and with no search for the electronic state. Of 99 adiabatic ionisation energies and affinities, 88 agree within 0.02 eV (about 0.2% of an ionisation energy, or 1% of an affinity), and 9 differ by over 0.1 eV. In 8 of those Psi4's total energies are the higher, as they would be if it stopped in a higher state. The median difference is 0.3 meV. ", "doubts": ["Some of these results are doubtful; see the notes after them."], "ionisation": {"vertical_ionisation_energy": {"eV": {"ωB97M-V": 6.41, "PBE0-D3(BJ)": 6.29, "r²SCAN-D4": 6.18, "B2GP-PLYP-D3(BJ)": 5.99}, "agreement": "They agree on its sign, and span 0.42 eV (7% of ωB97M-V's).", "of_which_eV": {"spin–orbit": 0.0}}, "adiabatic_ionisation_energy": {"eV": {"ωB97M-V": 6.38, "PBE0-D3(BJ)": 6.26, "r²SCAN-D4": 6.17, "B2GP-PLYP-D3(BJ)": 5.96}, "agreement": "They agree on its sign, and span 0.42 eV (7% of ωB97M-V's).", "of_which_eV": {"zero-point": 0.05, "spin–orbit": 0.0}}, "the_ion's_relaxation_from_the_neutral's_structure_in_ωB97M-V_eV": -0.09, "the_orbital_that_is_emptied_in_ωB97M-V": {"percent_on": {"Ti 3d": 85, "C 2p": 7, "Ti 4s": 4}, "rms_radius_Å": 1.3, "without_that_electron_it_is_a": "singlet"}}, "attachment": {"vertical_electron_affinity": {"eV": {"ωB97M-V": 0.11, "PBE0-D3(BJ)": 0.14, "r²SCAN-D4": 0.17, "B2GP-PLYP-D3(BJ)": -0.01}, "agreement": "They leave its sign open, as one is within 0.05 eV of zero, and span 0.18 eV (164% of ωB97M-V's).", "of_which_eV": {"spin–orbit": 0.0}}, "adiabatic_electron_affinity": {"eV": {"ωB97M-V": 0.37, "PBE0-D3(BJ)": 0.36, "r²SCAN-D4": 0.39, "B2GP-PLYP-D3(BJ)": 0.2}, "agreement": "They agree on its sign, and span 0.19 eV (51% of ωB97M-V's).", "of_which_eV": {"zero-point": 0.12, "spin–orbit": 0.0}}, "anion's_vertical_detachment_energy": {"eV": {"ωB97M-V": 0.39, "PBE0-D3(BJ)": 0.39, "r²SCAN-D4": 0.4, "B2GP-PLYP-D3(BJ)": 0.22}, "agreement": "They agree on its sign, and span 0.18 eV (46% of ωB97M-V's).", "of_which_eV": {"spin–orbit": 0.0}}, "the_ion's_relaxation_from_the_neutral's_structure_in_ωB97M-V_eV": -0.14, "the_extra_electron's_orbital_in_the_relaxed_anion_in_ωB97M-V": {"percent_on": {"Ti 3d": 80, "C 2p": 15}, "rms_radius_Å": 1.5, "without_that_electron_it_is_a": "doublet"}}, "breaking": {"a_threshold_is": "The least energy that an electron has to bring, for two parts at rest in their lowest forms. An ion can appear later than that, since no barrier or rate of breaking is calculated, and attachment happens only at the molecule's resonances, which aren't calculated either. A negative threshold means that the step gives out energy. To break a bond into neutrals or an ion pair, an electron usually has to excite the molecule first, which can take several eV more than the energy given. Only the breaks that are listed were calculated, and another, such as one within a ligand or the loss of H2 or HX, may need less.", "breaks": [{"parts": [{"species": "TiCpMe", "name": "(cyclopentadienyl)(methyl)titanium", "spins": {"TiCpMe": "triplet", "TiCpMe⁺": "doublet", "TiCpMe⁻": "quartet"}, "in_ωB97M-V_eV": {"adiabatic ionisation energy": 6.21, "adiabatic electron affinity": 0.14}}, {"species": "Cp", "name": "cyclopentadienyl radical", "spins": {"Cp": "doublet", "Cp⁺": "triplet", "Cp⁻": "singlet"}, "in_ωB97M-V_eV": {"adiabatic ionisation energy": 8.32, "adiabatic electron affinity": 1.78}}], "thresholds": [{"bond dissociation energy at 0 K": "TiCp2Me → TiCpMe + Cp", "eV": {"ωB97M-V": 3.9, "PBE0-D3(BJ)": 3.88, "r²SCAN-D4": 3.94, "B2GP-PLYP-D3(BJ)": 4.12}, "agreement": "They agree on its sign, and span 0.24 eV (6% of ωB97M-V's).", "of_which_eV": {"zero-point": -0.27, "spin–orbit": 0.0}}, {"dissociative ionisation": "e⁻ + TiCp2Me → TiCpMe⁺ + Cp + 2 e⁻", "eV": {"ωB97M-V": 10.11, "PBE0-D3(BJ)": 10.03, "r²SCAN-D4": 10.05, "B2GP-PLYP-D3(BJ)": 10.32}, "agreement": "They agree on its sign, and span 0.29 eV (3% of ωB97M-V's).", "of_which_eV": {"zero-point": -0.25, "spin–orbit": 0.0}, "dissociation_energy_of_TiCp2Me⁺_into_these_in_ωB97M-V_eV": 3.74}, {"dissociative ionisation": "e⁻ + TiCp2Me → TiCpMe + Cp⁺ + 2 e⁻", "eV": {"ωB97M-V": 12.22, "PBE0-D3(BJ)": 12.13, "r²SCAN-D4": 12.13, "B2GP-PLYP-D3(BJ)": 12.3}, "agreement": "They agree on its sign, and span 0.17 eV (1% of ωB97M-V's).", "of_which_eV": {"zero-point": -0.19, "spin–orbit": 0.0}, "dissociation_energy_of_TiCp2Me⁺_into_these_in_ωB97M-V_eV": 5.85}, {"dissociative attachment": "e⁻ + TiCp2Me → TiCpMe⁻ + Cp", "eV": {"ωB97M-V": 3.77, "PBE0-D3(BJ)": 3.55, "r²SCAN-D4": 3.48, "B2GP-PLYP-D3(BJ)": 3.91}, "agreement": "They agree on its sign, and span 0.43 eV (11% of ωB97M-V's).", "of_which_eV": {"zero-point": -0.34, "spin–orbit": 0.0}, "dissociation_energy_of_TiCp2Me⁻_into_these_in_ωB97M-V_eV": 4.14}, {"dissociative attachment": "e⁻ + TiCp2Me → TiCpMe + Cp⁻", "eV": {"ωB97M-V": 2.12, "PBE0-D3(BJ)": 2.15, "r²SCAN-D4": 2.25, "B2GP-PLYP-D3(BJ)": 2.28}, "agreement": "They agree on its sign, and span 0.16 eV (8% of ωB97M-V's).", "of_which_eV": {"zero-point": -0.27, "spin–orbit": 0.0}, "dissociation_energy_of_TiCp2Me⁻_into_these_in_ωB97M-V_eV": 2.49}, {"ion pair": "e⁻ + TiCp2Me → TiCpMe⁺ + Cp⁻ + e⁻", "eV": {"ωB97M-V": 8.33, "PBE0-D3(BJ)": 8.3, "r²SCAN-D4": 8.36, "B2GP-PLYP-D3(BJ)": 8.48}, "agreement": "They agree on its sign, and span 0.18 eV (2% of ωB97M-V's).", "of_which_eV": {"zero-point": -0.25, "spin–orbit": 0.0}}]}, {"parts": [{"species": "TiCp2", "name": "bis(cyclopentadienyl)titanium", "spins": {"TiCp2": "triplet", "TiCp2⁺": "doublet"}, "in_ωB97M-V_eV": {"adiabatic ionisation energy": 5.84}, "notes": ["The lowest form found of TiCp2⁻ doesn't hold its electron in ωB97M-V."]}, {"species": "CH3", "name": "methyl radical", "spins": {"CH3": "doublet", "CH3⁺": "singlet", "CH3⁻": "singlet"}, "in_ωB97M-V_eV": {"adiabatic ionisation energy": 9.74, "adiabatic electron affinity": 0.05}}], "thresholds": [{"bond dissociation energy at 0 K": "TiCp2Me → TiCp2 + CH3", "eV": {"ωB97M-V": 2.08, "PBE0-D3(BJ)": 2.06, "r²SCAN-D4": 2.06, "B2GP-PLYP-D3(BJ)": 2.17}, "agreement": "They agree on its sign, and span 0.11 eV (5% of ωB97M-V's).", "of_which_eV": {"zero-point": -0.21, "spin–orbit": 0.0}}, {"dissociative ionisation": "e⁻ + TiCp2Me → TiCp2⁺ + CH3 + 2 e⁻", "eV": {"ωB97M-V": 7.92, "PBE0-D3(BJ)": 7.8, "r²SCAN-D4": 7.79, "B2GP-PLYP-D3(BJ)": 7.85}, "agreement": "They agree on its sign, and span 0.13 eV (2% of ωB97M-V's).", "of_which_eV": {"zero-point": -0.14, "spin–orbit": 0.0}, "dissociation_energy_of_TiCp2Me⁺_into_these_in_ωB97M-V_eV": 1.54}, {"dissociative ionisation": "e⁻ + TiCp2Me → TiCp2 + CH3⁺ + 2 e⁻", "eV": {"ωB97M-V": 11.82, "PBE0-D3(BJ)": 12.05, "r²SCAN-D4": 12.22, "B2GP-PLYP-D3(BJ)": 11.94}, "agreement": "They agree on its sign, and span 0.40 eV (3% of ωB97M-V's).", "of_which_eV": {"zero-point": -0.17, "spin–orbit": 0.0}, "dissociation_energy_of_TiCp2Me⁺_into_these_in_ωB97M-V_eV": 5.44}, {"dissociative attachment": "e⁻ + TiCp2Me → TiCp2 + CH3⁻", "eV": {"ωB97M-V": 2.03, "PBE0-D3(BJ)": 2.13, "r²SCAN-D4": 2.19, "B2GP-PLYP-D3(BJ)": 2.22}, "agreement": "They agree on its sign, and span 0.19 eV (9% of ωB97M-V's).", "of_which_eV": {"zero-point": -0.24, "spin–orbit": 0.0}, "dissociation_energy_of_TiCp2Me⁻_into_these_in_ωB97M-V_eV": 2.4}, {"ion pair": "e⁻ + TiCp2Me → TiCp2⁺ + CH3⁻ + e⁻", "eV": {"ωB97M-V": 7.87, "PBE0-D3(BJ)": 7.88, "r²SCAN-D4": 7.92, "B2GP-PLYP-D3(BJ)": 7.89}, "agreement": "They agree on its sign, and span 0.05 eV (1% of ωB97M-V's).", "of_which_eV": {"zero-point": -0.17, "spin–orbit": 0.0}}]}], "notes": ["In ωB97M-V the lowest dissociative ionisation here is e⁻ + TiCp2Me → TiCp2⁺ + CH3 + 2 e⁻, at 7.92 eV. It's the lowest in the other methods too.", "In ωB97M-V the lowest dissociative attachment here is e⁻ + TiCp2Me → TiCp2 + CH3⁻, at 2.03 eV. It's the lowest in the other methods too."]}, "structures": [{"species": "TiCp2Me", "spin": "doublet", "⟨S²⟩_in_ωB97M-V": 0.75, "in_ωB97X-D3(BJ)": {"parts": [{"part": "Ti", "count": 1, "Hirshfeld_charge_e": 0.3, "Hirshfeld_spin": 0.89}, {"part": "Cp", "count": 2, "distances_Å": {"Ti–C": [2.343, 2.357, 2.357, 2.378, 2.379]}, "Hirshfeld_charge_e": -0.03, "Hirshfeld_spin": 0.06}, {"part": "Me", "count": 1, "distances_Å": {"Ti–C": 2.159}, "Hirshfeld_charge_e": -0.24, "Hirshfeld_spin": 0.0}], "angles_degrees": {"C–Ti–Cp": [110], "Cp–Ti–Cp": [139]}, "zero_point_energy_eV": 5.608, "atoms_Å": "Ti 0.000 0.000 0.000; C 0.600 -0.694 2.156; C -0.785 -0.964 2.002; C -0.923 -1.951 0.998; C 0.371 -2.289 0.529; C 1.315 -1.512 1.241; H 1.038 0.023 2.847; H -1.597 -0.487 2.552; H -1.864 -2.358 0.627; H 0.598 -3.001 -0.265; H 2.397 -1.529 1.104; C 0.281 1.043 -2.114; C 0.326 -0.359 -2.305; C -0.946 -0.882 -1.954; C -1.772 0.195 -1.539; C -1.010 1.384 -1.642; H 1.109 1.737 -2.259; H 1.183 -0.933 -2.660; H -1.237 -1.931 -1.994; H -2.807 0.120 -1.204; H -1.342 2.384 -1.363; C 0.779 1.843 0.809; H 0.209 2.119 1.716; H 0.770 2.714 0.135; H 1.824 1.688 1.139"}}, {"species": "TiCp2Me⁺", "spin": "singlet", "spins_relaxed": ["singlet", "triplet"], "starts_relaxed": {"by the learned potential": 30, "by DFT": 3}, "in_ωB97X-D3(BJ)": {"parts": [{"part": "Ti", "count": 1, "Hirshfeld_charge_e": 0.47}, {"part": "Cp", "count": 2, "distances_Å": {"Ti–C": [2.3, 2.32, 2.324, 2.326, 2.333]}, "Hirshfeld_charge_e": 0.29}, {"part": "Me", "count": 1, "distances_Å": {"Ti–C": 2.063}, "Hirshfeld_charge_e": -0.05}], "angles_degrees": {"C–Ti–Cp": [109], "Cp–Ti–Cp": [140]}, "zero_point_energy_eV": 5.661, "atoms_Å": "Ti 0.000 0.000 0.000; C 0.722 -0.715 2.100; C -0.694 -0.729 2.094; C -1.117 -1.671 1.118; C 0.046 -2.256 0.541; C 1.178 -1.653 1.135; H 1.353 -0.086 2.728; H -1.341 -0.108 2.713; H -2.149 -1.928 0.879; H 0.064 -3.035 -0.219; H 2.221 -1.872 0.897; C 0.301 1.101 -2.011; C 0.466 -0.291 -2.255; C -0.769 -0.928 -1.996; C -1.692 0.060 -1.559; C -1.037 1.321 -1.598; H 1.070 1.867 -2.121; H 1.383 -0.782 -2.586; H -0.979 -1.991 -2.104; H -2.733 -0.112 -1.282; H -1.486 2.282 -1.356; C 0.260 1.845 0.886; H 0.166 1.976 1.970; H -0.008 2.775 0.373; H 1.350 1.648 0.664"}}, {"species": "TiCp2Me⁻", "spin": "triplet", "⟨S²⟩_in_ωB97M-V": 2.01, "spins_relaxed": ["singlet", "triplet"], "electronic_energies_of_other_low_spins_over_this_one_eV": {"singlet": {"ωB97M-V": 0.19, "PBE0-D3(BJ)": 0.19, "r²SCAN-D4": 0.14, "B2GP-PLYP-D3(BJ)": 0.14, "note": "This is a mixture of spins (⟨S²⟩ is 0.76 in ωB97M-V), so the pure singlet's gap may differ much."}}, "starts_relaxed": {"by the learned potential": 52, "by DFT": 4}, "in_ωB97X-D3(BJ)": {"parts": [{"part": "Ti", "count": 1, "Hirshfeld_charge_e": 0.17, "Hirshfeld_spin": 1.56}, {"part": "Cp", "count": 1, "distances_Å": {"Ti–C": [2.37, 2.37, 2.421, 2.421, 2.435]}, "Hirshfeld_charge_e": -0.39, "Hirshfeld_spin": 0.21}, {"part": "Cp", "count": 1, "distances_Å": {"Ti–C": [2.405, 2.406, 2.408, 2.408, 2.41]}, "Hirshfeld_charge_e": -0.38, "Hirshfeld_spin": 0.2}, {"part": "Me", "count": 1, "distances_Å": {"Ti–C": 2.273}, "Hirshfeld_charge_e": -0.4, "Hirshfeld_spin": 0.04}], "angles_degrees": {"C–Ti–Cp": [108, 110], "Cp–Ti–Cp": [142]}, "zero_point_energy_eV": 5.488, "atoms_Å": "Ti 0.000 0.000 0.000; C 0.639 -0.699 2.243; C -0.747 -0.955 2.096; C -0.895 -1.921 1.061; C 0.400 -2.261 0.585; C 1.355 -1.507 1.324; H 1.079 0.037 2.915; H -1.552 -0.478 2.656; H -1.840 -2.319 0.686; H 0.623 -2.966 -0.218; H 2.437 -1.527 1.192; C 0.272 1.086 -2.130; C 0.307 -0.310 -2.370; C -0.969 -0.840 -2.038; C -1.793 0.228 -1.591; C -1.027 1.419 -1.648; H 1.106 1.778 -2.243; H 1.166 -0.880 -2.729; H -1.253 -1.892 -2.077; H -2.826 0.142 -1.249; H -1.355 2.409 -1.331; C 0.834 1.926 0.874; H 0.277 2.246 1.782; H 0.802 2.784 0.172; H 1.896 1.819 1.187"}}], "notes_on_the_results": {"doubts": ["The doublet of TiCpMe⁻ lies too close to its quartet to be sure of its spin."]}, "run_times": ["ωB97X-D3(BJ) relaxations of a neutral species, with its vibrations, and its single points in four functionals and with spin–orbit coupling, and its ions at that structure, its Hartree–Fock orbitals and its dipole in small fields, in PySCF, 2 runs (21 to 25 atoms): 1,935 to 5,945 s each on 16 vCPUs (AMD EPYC, Intel Xeon).", "search over the ions' shapes, conformers and spins, with the learned potential OrbMol-v2, 5 runs (4 to 25 atoms): 24 to 205 s each on 4 vCPUs (AMD EPYC, Intel Xeon).", "ωB97X-D3(BJ) relaxations of a cation, with its vibrations, and its single points in four functionals and with spin–orbit coupling, in PySCF, 2 runs (21 to 25 atoms): 1,599 to 1,848 s each on 16 vCPUs (AMD EPYC).", "ωB97X-D3(BJ) relaxations of an anion, with its vibrations, and its single points in four functionals and with spin–orbit coupling, in PySCF (25 atoms): 3,066 s on 16 vCPUs (AMD EPYC).", "search over shapes, conformers and spins, with the learned potential OrbMol-v2 (15 atoms): 64 s on 4 vCPUs (AMD EPYC).", "ωB97X-D3(BJ) relaxations of a neutral species, with its vibrations, and its single points in four functionals and with spin–orbit coupling, and its ions at that structure, its Hartree–Fock orbitals and its dipole in small fields, in PySCF (15 atoms): 1,522 s on 8 vCPUs (AMD EPYC).", "ωB97X-D3(BJ) relaxations of a cation, with its vibrations, and its single points in four functionals and with spin–orbit coupling, in PySCF (15 atoms): 827 s on 8 vCPUs (AMD EPYC).", "ωB97X-D3(BJ) relaxations of an anion, with its vibrations, and its single points in four functionals and with spin–orbit coupling, in PySCF (15 atoms): 1,070 s on 8 vCPUs (AMD EPYC).", "ωB97X-D3(BJ) relaxations of a neutral species, with its vibrations, and its single points in four functionals and with spin–orbit coupling, and its ions at that structure, its Hartree–Fock orbitals and its dipole in small fields, in PySCF, 2 runs (4 to 10 atoms): 35 to 519 s each on 4 vCPUs (AMD EPYC).", "ωB97X-D3(BJ) relaxations of a cation, with its vibrations, and its single points in four functionals and with spin–orbit coupling, in PySCF, 2 runs (4 to 10 atoms): 17 to 537 s each on 4 vCPUs (AMD EPYC).", "ωB97X-D3(BJ) relaxations of an anion, with its vibrations, and its single points in four functionals and with spin–orbit coupling, in PySCF, 2 runs (4 to 10 atoms): 29 to 441 s each on 4 vCPUs (AMD EPYC).", "ωB97X-D3(BJ) relaxations of an anion, in PySCF (21 atoms): 2,663 s on 16 vCPUs (Intel Xeon)."]}